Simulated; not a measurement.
{"formula": "La3Co2Zn9", "space_group": "Immm", "property": "altermagnetism and spin splitting", "method": {"name": "r²SCAN", "program": "dft", "known_error": "Its classing of a given order agreed with a second analysis for all 137 antiferromagnets in our tests, so it is as sure as the calculated order and structure."}, "notes": ["These values belong to the calculated collinear order, which may well not be the real one, and another order would have others.", "The remaining notes are on the crystal's structure and ground state.", "r²SCAN puts the magnetic metals Cr, Fe and Co too low in energy beside many of their compounds, so one that has been made can seem unstable, most of all where that element is among its competing phases.", "r²SCAN can give a metal moments that are too large, or that the real one lacks, and can choose the wrong order."], "values": {"is_altermagnet": false, "largest_spin_moment_within_a_sphere_μB": 1.73}, "structure": {"cell": {"a": 4.422, "b": 9.025, "c": 13.144}, "sites": [["La", "2a", 0, 0, 0], ["La", "4i", 0, 0, 0.3047], ["Co", "4h", 0, 0.1983, 0.5], ["Zn", "2d", 0.5, 0, 0.5], ["Zn", "8l", 0, 0.2841, 0.1247], ["Zn", "8l", 0, 0.3548, 0.3414]], "relaxed_in": "r²SCAN", "starting_structure": "a calculated one from the Alexandria database"}, "ground_state": {"method": "r²SCAN", "program": "dft", "energy_above_hull_meV_per_atom": 92, "magnetic_order": "antiferromagnetic"}, "notes_on_the_results": {"notes": ["In the calculated order, spins are parallel out to 4.42 Å, and opposed in all of the Co–Co pairs at 5.45 Å and in none at 5.69 Å. The real crystal's pattern can be another.", "It isn't an altermagnet, since a translation takes one spin's atoms to the other's, which makes the two spins' bands the same at every k-point. None of the orders that were searched is one."]}}